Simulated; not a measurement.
{"formula": "Ca2NCl", "space_group": "R-3m", "property": "Seebeck coefficient against doping and temperature", "of": {"carriers": "electrons"}, "method": {"name": "Boltzmann equation at a constant relaxation time, on r²SCAN's bands with spin–orbit coupling", "program": "Our DFT code and BoltzTraP2 26.3.1", "known_error": "In our only tests with gaps over 1 eV in r²SCAN, on three oxides and TiCoSb, whose gaps reach 2.2 eV, it fell short of all 14 measured coefficients, typically by a third."}, "notes": ["BoltzTraP2 interpolated the bands from 167 k-points that symmetry leaves distinct, and misses further points near the edges by about 1 meV.", "Each mass is that of one parabolic band with as many electrons and the same conductivity or Seebeck coefficient.", "The values without an axis are for grains of all orientations side by side.", "While one sign of carrier conducts, the coefficient depends on how the relaxation time changes with energy, and not on its length. The second set of values has scattering in proportion to the density of states, which in doped crystals missed measurements by more, nearly always falling short, and sometimes had the wrong sign.", "The highest power factor is sought among the dopings of 10¹⁷ to 10²¹ per cm³ that give the coefficient the carriers' own sign, and leave the Fermi level within 0.5 eV of the gap.", "Doping only moves the Fermi level in the static crystal's bands, which is crude at 10²¹ per cm³. Phonon drag and polarons are left out, and whether the crystal can be so doped or so heated isn't calculated.", "The remaining notes are on the crystal's structure and ground state.", "The gap in r²SCAN is typically 20 to 30% too narrow, by our tests."], "structure": {"cell": {"a": 3.647, "c": 19.728}, "sites": [["Ca", "6c", 0, 0, 0.2713], ["N", "3a", 0, 0, 0], ["Cl", "3b", 0, 0, 0.5]], "relaxed_in": "r²SCAN", "starting_structure": "a calculated one from the Materials Project"}, "values": {"net_doping_per_cm3": [1e+18, 1e+19, 1e+20, 1e+21], "seebeck_coefficient_microvolt_per_K": {"300 K": [-538, -342, -158, -43], "600 K": [-629, -431, -238, -83], "900 K": [-682, -484, -289, -117]}, "seebeck_coefficient_with_scattering_by_density_of_states_microvolt_per_K": {"300 K": [-488, -293, -120, -25], "600 K": [-580, -382, -193, -51], "900 K": [-631, -434, -240, -77]}, "seebeck_coefficient_by_axis_microvolt_per_K": {"a": {"300 K": [-538, -342, -158, -43], "600 K": [-629, -431, -239, -84], "900 K": [-683, -485, -290, -118]}, "c": {"300 K": [-538, -341, -158, -43], "600 K": [-628, -430, -237, -82], "900 K": [-680, -482, -287, -114]}}, "conductivity_over_relaxation_time_1e18_per_ohm_m_s": {"300 K": [0.047, 0.47, 4.6, 42], "600 K": [0.045, 0.45, 4.5, 42], "900 K": [0.044, 0.44, 4.3, 41]}, "conductivity_over_relaxation_time_by_axis_1e18_per_ohm_m_s": {"a": {"300 K": [0.047, 0.47, 4.6, 43], "600 K": [0.046, 0.46, 4.5, 42], "900 K": [0.044, 0.44, 4.4, 41]}, "c": {"300 K": [0.046, 0.46, 4.6, 42], "600 K": [0.045, 0.45, 4.4, 41], "900 K": [0.043, 0.43, 4.3, 40]}}, "fermi_level_above_the_conduction_band_bottom_eV": {"300 K": [-0.1, -0.04, 0.04, 0.24], "600 K": [-0.25, -0.13, 0.0, 0.23], "900 K": [-0.42, -0.24, -0.05, 0.22]}, "conductivity_mass_in_electron_masses": {"300 K": [0.6, 0.6, 0.61, 0.66], "600 K": [0.62, 0.62, 0.63, 0.67], "900 K": [0.64, 0.64, 0.65, 0.69]}, "seebeck_mass_in_electron_masses": {"300 K": [1.4, 1.4, 1.4, 1.4], "600 K": [1.4, 1.4, 1.4, 1.5], "900 K": [1.4, 1.4, 1.4, 1.5]}, "highest_power_factor_over_relaxation_time_1e10_W_per_m_K2_s": {"300 K": 12, "600 K": 32, "900 K": 57}, "doping_at_that_power_factor_per_cm3": {"300 K": 1e+20, "600 K": 4e+20, "900 K": 7e+20}, "seebeck_coefficient_at_that_power_factor_microvolt_per_K": {"300 K": -132, "600 K": -136, "900 K": -139}, "gap_of_these_bands_eV": 2.71}, "ground_state": {"method": "r²SCAN", "program": "our DFT code", "energy_above_hull_meV_per_atom": 0, "magnetic_order": "none"}, "notes_on_the_results": {"notes": ["The bands have a gap of 2.71 eV, against a gap of 2.71 eV without spin–orbit coupling.", "Within 0.3 eV of their bottom, the conduction bands have minima at the zone-boundary point k = (0, 0.5, 1) (3 valleys). Here k is in the reciprocal axes of the conventional cell. Valleys with a barrier of under 15 meV between them count as one.", "The remaining notes are on the crystal's structure and ground state.", "An estimate puts this formula's other structure higher. It rests on a stored DFT result in ABINIT's r²SCAN, shifted by a fit to the scale of our DFT code's r²SCAN. Only the shift depends on a structure that a learned potential relaxed."]}, "run_times": {"this_property": ["Our DFT code, r²SCAN+SOC single point with band energies, 3 runs (4 atoms, 196 k-points): from 13 s (bands at 39 k-points) to 19 s (bands at 98 k-points) on 4 vCPUs (AMD EPYC), summing to 47 s.", "BoltzTraP2, band interpolation and Boltzmann transport (4 atoms, 4 bands, 167 irreducible k-points): 7 s on 4 vCPUs (AMD EPYC).", "BoltzTraP2, band interpolation and search for valleys (4 atoms, 4 bands, 167 irreducible k-points): 5 s on 4 vCPUs (AMD EPYC).", "Together these used 3.9 vCPU-minutes."]}}